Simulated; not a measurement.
{"property": "migration barrier, by several methods", "host": "AlN", "host_structure": "wurtzite", "defect": "interstitial Hf", "charge": 2, "unpaired_electrons": 0, "definition": "The highest point of the lowest path that was found on which the guest can travel without end in at least one direction, counted from the defect's lowest form (a form is a relaxed local minimum), at a fixed charge and spin. As for diffusion in equilibrium, the path needn't pass through that form, though a guest that starts there has to get out of it first. The guest may take a host atom's site while that atom stays beside it (within 3.3 Å for the lowest form, unless the path has a lower one, and about 4.7 Å on the way, or 0.3 Å more in the larger cell). It leaves out the energy to form the defect, and any trapping at others. That path is r²SCAN's, for travel within the (0 0 1) plane. A rough first look in r²SCAN tried the charges +4, +3 and +2. This one was taken as the lowest of those over part of the gap. It needn't be the stable one at a given Fermi level.", "in_every_method": "The structures are r²SCAN's, in fixed supercells on the host's r²SCAN lattice, and the other methods' values are at those. A method shares the doubts of those that it builds on. There is no zero-point, thermal or spin–orbit term, and the two functionals have no added dispersion term. The values are for supercells with no spin polarisation, and a state with opposite moments on two parts of the defect can be lower. A charged cell has a uniform background, and no correction, which would nearly cancel in a barrier.", "check_against_measurements": "Only the two functionals were set against measurements of anything like this defect. The search can miss a lower form or path, which no later method would mend, and a measured barrier can include trapping or be along a harder direction.", "methods": [{"method": "r²SCAN", "program": "dft", "how": "Plane-wave PAW DFT, on the host's r²SCAN lattice, with the supercell fixed and all atoms free. Forms were relaxed from many starts and joined by climbing-image elastic bands, in r²SCAN at 420 eV, in 96 sites with one mean-value k-point. The search then went on from its low forms and hops in 300 sites with the Γ point. In all it took 202 relaxations and 190 bands in r²SCAN. r²SCAN's barrier is from single points on the deciding structures, at 520 eV with one mean-value k-point. Those runs were made earlier, and aren't among the times below.", "known_error": "It missed 10 loosely measured barriers of interstitials, most in nitrides, by 0.43 eV on average (at worst 1.15 too low).", "barrier_eV": 2.44}, {"method": "HSE06", "program": "dft", "how": "r²SCAN's value, plus the change from r²SCAN to HSE06 in self-consistent single points, in 96 sites at 520 eV with one mean-value k-point.", "known_error": "With its own structures it did about as well as r²SCAN on those.", "barrier_eV": 2.37}, {"method": "RPA+ on r²SCAN's orbitals", "program": "dft", "how": "r²SCAN's value, plus the change from r²SCAN to exact exchange with random-phase correlation and a local short-range correction, evaluated once on r²SCAN's orbitals. That is for the whole cell of 96 sites at 500 eV, without the cores' correlation, at the one k-point (½, ½, 0).", "known_error": "It wasn't checked on this sort of defect, and was no nearer than r²SCAN to other guests' measured barriers. Another k-point moved its change by up to 0.24 eV in a test with a small gap, and by 0.03 or less in four others.", "barrier_eV": 2.28, "each_run_with_its_scf": ["8.0 minutes on 32 vCPUs, with 18 GiB", "9.8 minutes on 32 vCPUs, with 18 GiB"]}, {"method": "RPA+ on HSE06's orbitals", "program": "dft", "how": "HSE06's value, plus the change from HSE06 to exact exchange with random-phase correlation and a local short-range correction, evaluated once on HSE06's orbitals. That is for the whole cell of 96 sites at 500 eV, without the cores' correlation, at the one k-point (½, ½, 0).", "known_error": "It wasn't checked on this sort of defect, and was no nearer than r²SCAN to other guests' measured barriers. Other k-points moved its change by up to 0.05 eV in five hops in Si and Ge.", "barrier_eV": 2.3, "each_run_with_its_scf": ["10.4 minutes on 32 vCPUs, with 25 GiB", "10.1 minutes on 32 vCPUs, with 25 GiB"]}, {"method": "CCSD(T) embedded in RPA+", "program": "dft", "how": "The value in RPA+ on HSE06's orbitals, plus the change when coupled cluster with singles, doubles and perturbative triples replaces it for 72 electrons on and around 1 Hf, 1 Al and 6 N, in the same cell and at the same k-point. It keeps about 8 to 11 virtual natural orbitals for each occupied one, with an MP2 correction for more. The rest of the crystal stays in RPA+.", "known_error": "It wasn't checked on this sort of defect, and was no nearer than r²SCAN to other guests' measured barriers. A larger region or more virtual orbitals moved it by up to 0.03 eV in five simple closed-shell hops.", "barrier_eV": 2.31, "each_run_with_its_scf_and_rpa": ["50.7 minutes on 32 vCPUs, with 42 GiB", "51.0 minutes on 32 vCPUs, with 42 GiB"]}], "warnings_in_those_runs": {"correlation_precision": "With these settings, the correlated method runs partly below double precision."}, "structures": {"about": "r²SCAN's places in the smaller cell, in Å, of the atoms near the change, at the minimum and then at the saddle, where like atoms are paired by nearness. The saddle needn't lie beside the minimum, so the arrows needn't show a single hop, and an atom's periodic image may be nearer to the guest than the place that is shown. A star marks CCSD(T)'s region.", "unit_cell_ang": [[3.107, 0.0, 0.0], [-1.553, 2.69, 0.0], [0.0, 0.0, 4.978]], "supercell_ang": [[0.0, 0.0, 9.957], [0.0, 10.762, 0.0], [-9.32, 5.381, 0.0]], "atoms": ["Hf* 0.00 0.00 0.00 → -1.02 0.51 0.92", "Al* 1.45 0.84 1.83 → 1.37 0.28 0.68", "N* 1.65 -1.15 -0.32 → 1.99 -1.10 -0.26", "N* 2.96 -0.01 2.45 → 2.95 -0.05 2.24", "N* 1.47 2.57 2.45 → 1.45 2.65 2.37", "N* -0.03 -0.02 2.54 → -0.17 -0.03 2.78", "N* -1.79 -1.03 -0.15 → -1.83 -0.99 -0.16", "N* -0.17 2.01 -0.32 → -0.18 2.08 -0.22", "N 3.09 1.78 -0.20 → 2.92 1.62 -0.08", "Al 3.05 -0.06 0.27 → 3.50 -0.19 0.34", "Al -0.26 1.84 3.17 → -0.05 1.83 3.16", "Al 1.46 -1.14 3.17 → 1.44 -0.99 3.08", "Al 3.20 1.85 3.12 → 3.02 1.76 2.95", "Al 1.47 2.68 0.27 → 1.40 2.81 0.46", "N -0.08 -0.05 -2.45 → -0.05 -0.04 -2.55", "Al -3.23 -0.04 0.48 → -3.43 -0.14 0.41", "N -1.67 2.67 2.36 → -1.61 2.59 2.29", "Al -1.69 2.72 0.45 → -1.72 2.94 0.36", "N -3.20 1.75 -0.12 → -3.11 1.69 -0.11", "N -3.16 -0.03 2.38 → -3.16 -0.07 2.33", "Al -1.63 -0.94 2.98 → -1.71 -1.04 3.17", "Al -1.73 -1.00 -2.06 → -1.63 -0.95 -2.04", "Al 1.56 -1.04 -2.18 → 1.56 -0.97 -2.07", "Al -0.12 1.88 -2.18 → -0.09 1.80 -2.07", "Al 1.50 -2.82 0.45 → 1.56 -2.74 0.46", "Al -3.23 1.76 2.95 → -3.19 1.74 2.96", "Al -1.66 -2.77 0.48 → -1.65 -2.72 0.48"]}, "run_times": ["r²SCAN single point, in the DFT code, 2 runs (97 atoms): 6 to 7 s each on 16 vCPUs (AMD EPYC).", "HSE06 single point, in the DFT code, 2 runs (97 atoms): 36 to 39 s each on 16 vCPUs (AMD EPYC).", "RPA+ single point on r²SCAN's orbitals, in the DFT code, 2 runs (97 atoms): 479 to 591 s each on 32 vCPUs (AMD EPYC).", "RPA+ single point on HSE06's orbitals, in the DFT code, 2 runs (97 atoms): 605 to 629 s each on 32 vCPUs (AMD EPYC).", "CCSD(T) within RPA+ single point on HSE06's orbitals, in the DFT code, 2 runs (97 atoms): 3,046 to 3,059 s each on 32 vCPUs (AMD EPYC)."]}